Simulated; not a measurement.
{"formula": "AgGa4Te7", "space_group": "Pmn2_1", "property": "magnetic ground state among collinear orders", "method": {"name": "r²SCAN+rVV10", "program": "dft", "known_error": "On insulators without a U in our tests, it told rightly whether a magnet has a net moment or is an antiferromagnet in 124 of 135, missed measured ordered moments by 0.4 μB on average, and gave an order to 9 of 22 that really have none. Its competing phases and elements may have used any of our builds. Put on one zero, their energies agreed within 0.13 meV per atom in nine of ten, but about one magnetic run in fifty ended in another state."}, "notes": ["The moments are spins alone, and a site's is that within a sphere whose radius is about 0.4 of its atom's shortest bond.", "A label such as Te2 counts that element's sites, in the structure's order.", "The values with spin–orbit coupling rest on a further run, with no atom moved and the spins started along c. All the others leave it out.", "The ground state's band edges weren't searched for again with spin–orbit coupling, so its gap with that may be too wide. The ground state's two gaps alone don't show whether spin–orbit coupling has inverted the bands."], "caution": "Some of these results are doubtful; see the notes after them.", "values": {"magnetic_order": "antiferromagnetic", "kind_of_order_is_decided_in_this_method": true, "net_moment_μB_per_formula_unit": 0.0, "site_moments_μB": {"Te2": [0.16, -0.16], "Te3": [0.04, -0.04]}, "with_spin_orbit": {"sizes_of_spin_moments_μB": {"Te": {"from": 0.0, "to": 0.14}}}, "without_it_on_the_same_k_points": {"sizes_of_spin_moments_μB": {"Te": {"from": 0.0, "to": 0.16}}}, "list_of_orders": [{"order": "the ground state's order (spins opposed in half of the Te2–Te2 pairs at 6.21 Å and all at 7.39 Å)", "energy_meV_per_magnetic_atom": -1.4}, {"order": "spins opposed in half of the Te2–Te2 pairs at 6.21 Å and none at 7.39 Å", "energy_meV_per_magnetic_atom": -1.1}, {"order": "spins opposed in none of the Te2–Te2 pairs at 6.21 Å and all at 7.39 Å", "energy_meV_per_magnetic_atom": -0.1}, {"order": "parallel spins", "energy_meV_per_magnetic_atom": 0}]}, "structure": {"cell": {"a": 15.969, "b": 7.39, "c": 6.993}, "sites": [["Ag", "2a", 0, 0.1685, 0], ["Ga", "4b", 0.1285, 0.672, 0.0856], ["Ga", "4b", 0.2395, 0.8298, 0.5716], ["Te", "2a", 0, 0.8147, 0.9099], ["Te", "4b", 0.1061, 0.6543, 0.4531], ["Te", "4b", 0.1399, 0.355, 0.9149], ["Te", "4b", 0.2336, 0.1686, 0.4492]], "relaxed_in": "r²SCAN+rVV10", "starting_structure": "a calculated one from the Alexandria database"}, "ground_state": {"method": "r²SCAN+rVV10", "program": "dft", "energy_above_hull_meV_per_atom": 105}, "notes_on_the_results": {"notes": ["By their coarse meshes of k-points, the list's energies can be several meV off.", "Spins are parallel out to 3.39 Å, and opposed in half of the Te2–Te2 pairs at 6.21 Å and in all at 6.99 Å. The spins form (011) layers 1.0 to 4.1 Å apart, two up and two down.", "This is the lowest state found from 14 collinear starts. The list's distances and energies, per magnetic atom, are from rougher runs with fewer k-points, on the structure relaxed from parallel spins. With the full k-points, and relaxed only where that promised a gain, this state lies 1.6 meV per magnetic atom below parallel spins. Relaxing this order promised next to no gain, so its structure is the one to which the parallel start relaxed. The list leaves out further states, from +1.2 up. The atoms that count as magnetic here are 2/7 of the Te.", "In r²SCAN+rVV10, a gap as narrow as this crystal's is often half the real one, or less."]}}